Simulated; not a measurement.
{"formula": "CaNi2Cu10", "space_group": "Fmmm", "property": "Bader charges", "method": {"name": "r²SCAN, with Bader's analysis of the density", "program": "our DFT code", "known_error": "In our tests on over 100 crystals, our DFT code's and VASP's mean charges of an element differed by 0.01 e in the median, and by about 0.3 e at most, in perchlorates, where our DFT code's match a calculation with all the electrons."}, "notes": ["Sites are numbered by element in the order of the structure's list, and are given only where an element's atoms differ by 0.05 e or more.", "A Bader charge is not an oxidation state: in a salt it's usually smaller, and in an alloy it also counts how the atoms share the space.", "Our own script averages the atoms' charges, and gives any maximum of the density on a bond between two like atoms of a non-metal or metalloid to those atoms.", "Electrons between the atoms, as in an electride, count as an atom's unless the density has a maximum there."], "values": {"mean_charges_e": {"Ca": 1.39, "Ni": -0.24, "Cu": -0.09}, "charges_of_unlike_sites_e": {"Cu1": -0.17, "Cu2": -0.15, "Cu3": 0.0}, "mean_basin_volumes_Å3": {"Ca": 12.4, "Ni": 12.3, "Cu": 12.8}}, "structure": {"cell": {"a": 4.753, "b": 11.766, "c": 11.836}, "sites": [["Ca", "4a", 0, 0, 0], ["Ni", "8d", 0.25, 0, 0.25], ["Cu", "8e", 0.25, 0.25, 0], ["Cu", "16m", 0, 0.1126, 0.3857], ["Cu", "16m", 0, 0.1754, 0.1789]], "relaxed_in": "r²SCAN", "starting_structure": "a calculated one from the Alexandria database"}, "ground_state": {"method": "r²SCAN", "program": "our DFT code", "energy_above_hull_meV_per_atom": 26, "magnetic_order": "none"}, "run_times": {"this_property": ["Our DFT code, r²SCAN single point with Bader charges (13 atoms, 648 k-points): 24 s on 16 vCPUs (AMD EPYC)."]}}